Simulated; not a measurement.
{"formula": "Na2Li2P2S6", "space_group": "C2/m", "property": "relaxed structure and formation energy", "method": {"name": "r²SCAN", "program": "dft", "known_error": "On compounds other than oxides and halides in our tests, it missed measured formation enthalpies by 0.06 eV per atom and volumes by 1.6% on average. Its competing phases and elements may have used any of our builds. Put on one zero, their energies agreed within 0.13 meV per atom in nine of ten, but about one magnetic run in fifty ended in another state."}, "notes": ["A learned potential took the relaxation's first steps, and DFT finished it. No distortion of lower symmetry was looked for, except any that an order of spins or orbitals brings, so the crystal may be unstable against one.", "The hull is built from a list of measured and predicted phases of these elements, in the same method. Most of those were relaxed by a learned potential and then loosely by DFT, which in a few left the potential's cell as it was.", "A label such as S1 counts that element's sites, in the structure's order.", "The formation energy is relative to bcc Na, bcc Li, black P (measured enthalpies usually start from red P or else from white P, which lies higher) and orthorhombic S₈.", "Our list of phases has no other structure of this formula, so none was compared.", "The gap in r²SCAN is typically 20 to 30% too narrow, by our tests."], "structure": {"cell": {"a": 6.632, "b": 11.234, "c": 7.082, "beta": 105.43}, "sites": [["Na", "4g", 0, 0.1644, 0], ["Li", "4h", 0, 0.3469, 0.5], ["P", "4i", 0.4487, 0, 0.8345], ["S", "4i", 0.2856, 0, 0.258], ["S", "8j", 0.2162, 0.3486, 0.2485]], "relaxed_in": "r²SCAN", "before_relaxation": {"source": "a calculated one, made by putting other elements into a structure from the Materials Project or the Crystallography Open Database and relaxing it with the learned potential PET-OMat", "space_group": "C2/m", "cell": {"a": 6.705, "b": 11.393, "c": 7.116, "beta": 105.42}, "sites": [["Na", "4g", 0, 0.1654, 0], ["Li", "4h", 0, 0.354, 0.5], ["P", "4i", 0.449, 0, 0.8343], ["S", "4i", 0.2857, 0, 0.257], ["S", "8j", 0.2138, 0.3499, 0.25]]}}, "values": {"formation_energy_eV_per_atom": -1.0, "energy_above_hull_meV_per_atom": 18, "cohesive_energy_eV_per_atom": 3.48, "band_gap_eV": 3.04, "gap_is_direct": false, "least_direct_gap_eV": 3.4, "density_g_per_cm3": 2.05, "volume_Å3_per_atom": 21.19, "magnetic_order": "none", "dimensions_of_bonding": 3, "is_polar": false, "nearest_neighbours_Å": {"P–S": 2.02, "Li–S": 2.57, "Na–S": 2.85}, "neighbours": {"Na": "6 S (2 at 2.85, 2 at 2.90 and 2 at 2.91 Å) [NaS₆ octahedron, angles 86 to 101°]", "Li": "6 S (4 at 2.57 and 2 at 3.12 Å) [LiS₆ octahedron, uneven bonds, angles 81 to 98°]", "P": "3 S (2 at 2.02 and 1 at 2.04 Å) and 1 P at 2.26 Å", "S1": "1 P at 2.04 Å, 2 Li at 2.57 Å and 2 Na at 2.91 Å", "S2": "1 P at 2.02 Å, 2 Li at 2.57 and 3.12 Å and 2 Na at 2.85 and 2.90 Å"}, "shortest_distances_of_other_pairs_Å": {"Li–P": 3.02, "Li–Li": 3.44, "Na–Na": 3.69}, "lowest_mixture_of_other_formulas": [{"formula": "Li4P2S6", "space_group": "P-3m1", "share_of_atoms": 0.5, "formation_energy_eV_per_atom": -1.025}, {"formula": "Na4P2S6", "space_group": "C2/m", "share_of_atoms": 0.5, "formation_energy_eV_per_atom": -1.012, "structure_is_from": "the Materials Project"}], "energy_above_that_mixture_meV_per_atom": 18}, "notes_on_the_results": {"notes": ["Through its 6 S, Na shares edges with 3 Na and 4 Li, and corners with 4 Li and 6 P. Through its 6 S, Li shares edges with 4 Na, 3 Li and 2 P, and corners with 4 Na and 2 P. Through its 3 S, P shares edges with 2 Li, and corners with 6 Na and 2 Li.", "No moments survive from a start with parallel spins.", "The band gap is indirect, from the zone-boundary point k = (0, 1, 0) to the zone-boundary point k = (0, 0, 0.5). The least direct gap lies at a point near k = (0.33, 1, −0.12). Here k is in the reciprocal axes of the conventional cell."]}, "run_times": {"relaxation_and_ground_state": ["r²SCAN single point, 2 runs (12 atoms): 9 s (160 k-points) and 13 s (36 k-points, spin-polarised) on 4 vCPUs.", "r²SCAN relaxation (12 atoms, 36 k-points, 6 steps): 8 s on 4 vCPUs (AMD EPYC).", "r²SCAN single point with band energies, 3 runs (12 atoms, 36 k-points): from 5 s (bands at 11 k-points) to 10 s (bands at 64 k-points) on 4 vCPUs (AMD EPYC), summing to 23 s.", "Together these used 3.5 vCPU-minutes."]}}